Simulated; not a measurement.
{"formula": "PdSe", "space_group": "R3m", "property": "orbital make-up of the electronic states", "method": {"name": "r²SCAN, with Löwdin's projections of the states", "program": "our DFT code", "known_error": "In our tests on 61 crystals, our DFT code and VASP agreed within 0.05 eV on a centre and 1 point on a share nine times in ten, but another choice of orbitals often changes a share by 10 to 60% of itself, and typically moves a centre by 0.1 eV, or by 0.3 for an early metal's d and 0.7 for a metal's p."}, "notes": ["Our DFT code projects the states on free atoms' orbitals, made orthogonal by Löwdin's method, and our own script averages over energy, so counts and shares are approximate.", "A shell's centre is the mean energy of the middle 80% of its filled states, over all its element's atoms, and its marks are the means around their 10% and 90% points. Its count includes its share of the bonds, so a formally empty shell has one too.", "Energies are from the Fermi level, and states are counted down to −12 eV, or −17 for Se 4p. A shell may have gaps between its marks, so its centre is a mean and needn't be a level. Weight in a distant band can pull a mark far out, and the centre too.", "Densities of states are of both spins, and are converged to about 5%, except beside narrow peaks and in dips. Those at the Fermi level are averaged over about 0.1 eV, so beside a steep edge they take in its tail.", "The rest of the states lies in shells that aren't named, such as most elements' outer s, or in no orbital, as between the atoms. Most metals' empty p shells aren't projected on, so their neighbours' counts and shares take in part of that weight.", "These states are calculated without spin–orbit coupling, which would split Se 4p."], "caution": "The crystal's structure or ground state is in some doubt; see the notes after the results.", "values": {"filled_shells": {"Pd 4d": {"electrons_per_atom": 9.0, "centre_eV": -3.34, "lower_mark_eV": -5.5, "upper_mark_eV": -1.6}, "Se 4p": {"electrons_per_atom": 4.3, "centre_eV": -4.12, "lower_mark_eV": -6.2, "upper_mark_eV": -1.0}}, "states_at_the_fermi_level_per_eV_per_atom": 0.43, "mean_states_per_eV_per_atom_in_ranges_from_the_fermi_level": {"−1.5 to 0 eV": 0.54, "−0.3 to 0 eV": 0.42, "0 to 0.3 eV": 0.48, "0 to 1.5 eV": 0.66}, "shares_at_the_fermi_level_percent": {"Se 4p": 50, "Pd 4d": 42, "the rest": 8}, "states_at_the_fermi_level_per_eV_per_atom_of_its_element": {"Pd 4d": 0.36, "Se 4p": 0.43}}, "structure": {"cell": {"a": 10.725, "c": 3.472}, "sites": [["Pd", "9b", 0.0864, 0.9136, 0], ["Se", "9b", 0.2203, 0.7797, 0.1522]], "relaxed_in": "r²SCAN", "starting_structure": "a calculated one from the Open Quantum Materials Database"}, "ground_state": {"method": "r²SCAN", "program": "our DFT code", "energy_above_hull_meV_per_atom": 60, "magnetic_order": "none"}, "notes_on_the_results": {"notes": ["Within 1.5 eV of the Fermi level the density of states, per eV and atom and averaged over about 0.1 eV, is highest (1.01) at +1.20 eV. It stays above half of that from +0.33 to +1.43 eV. Within 1.5 eV of the Fermi level it is lowest (0.21) at the upper end of that range.", "The remaining notes are on the crystal's structure and ground state.", "The crystal lies 60 meV per atom above another structure of this formula, a measured one (COD 8101145) in space group P4_2/mbc."]}, "run_times": {"this_property": ["Our DFT code, r²SCAN single point with density of states (6 atoms, 11×11×11 k-mesh, 20×20×20 k-mesh for the density of states): 39 s on 16 vCPUs (AMD EPYC)."]}}